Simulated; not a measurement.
{"formula": "Zr3N4", "space_group": "I-43d", "property": "a U for most anions' p and metals' d shells, and the gap", "method": {"name": "ACBN0, starting from the crystal as relaxed in r²SCAN", "program": "Octopus 16.4; Quantum ESPRESSO 7.5", "run_in": "PBEsol+U by ACBN0", "as_run": ["Octopus calculated a U, less its J, for each shell below, from its own orbitals and occupations by ACBN0, self-consistently in PBEsol, without spin or spin–orbit coupling and with no atom moved."], "by_quantity": ["band gap: PBEsol with ACBN0's U's"], "in_general": "ACBN0 gives most anions' p shells and most metals' filled or filling d shells a U, from their Hartree–Fock energy, self-consistently in PBEsol without spin–orbit coupling. Its orbitals aren't orthogonalised, which can change gaps by 1 eV. A magnet starts from its ground state's order, and its orbitals' states aren't searched. On 67 crystals, four magnetic, our tests missed measured gaps by 0.5 eV on average, and by up to 2.4. Octopus calculates the U's and the bands, and Quantum ESPRESSO checks the gap with the same U's. Our own scripts read the gaps from them."}, "notes": ["Octopus calculated a U, less its J, for each shell below, from its own orbitals and occupations by ACBN0, self-consistently in PBEsol, without spin or spin–orbit coupling and with no atom moved.", "Hubbard U: Zr 4d 1.85 and N 2p 5.35 eV. No other shell gets one. A state counts towards a U by its share on that shell, so the U is smaller, often by half, where the shell's band mixes with another.", "The band edges were sought on the k-mesh, and at the ground state's own edges and nearest valleys."], "values": {"band_gap_by_ACBN0_in_eV": 1.43, "mean_U_of_the_most_electronegative_anion's_p_shell_by_ACBN0_in_eV": 5.4}, "structure": {"cell": {"a": 6.776}, "sites": [["Zr", "12a", 0.375, 0, 0.25], ["N", "16c", 0.0647, 0.0647, 0.0647]], "relaxed_in": "r²SCAN", "starting_structure": "a measured one from the Crystallography Open Database"}, "notes_on_the_results": {"notes": ["Band gap: those U's give 1.43 eV (Quantum ESPRESSO, which checks it, gives 1.43 eV). It is direct. In plain PBEsol, on the same structure, the gap is 0.63 eV."]}, "run_times": {"this_calculation": ["Octopus, PBEsol ACBN0 self-consistent DFT+U ground state with a second run without U (14 atoms, 4×4×4 k-mesh, 36×36×36 real-space grid): 32 min on 16 vCPUs (AMD EPYC)."]}}